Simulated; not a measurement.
{"property": "formation energy and charge levels of a defect in a 2D semiconductor or insulator", "host": "monolayer h-BN (honeycomb)", "formula": "BN", "defect": "Se on a site of N beside a vacancy on a site of N", "symbol": "Se_N–v_N", "series": ["Atoms on a site of N, beside a vacancy on a site of N, in monolayer h-BN, with what is put in changing", "Monolayers with Se on the site of an anion beside a vacancy on the site of an anion, with the host changing"], "method": "Plane-wave PAW DFT in our DFT code, on a free-standing monolayer that repeats only in its plane, with no symmetry and no vibrations. r²SCAN+rVV10 made 85 rough relaxations in a cell of 50 sites at one k-point, from different sites, remade bonds, random moves and net spins, and from the lowest neutral shapes among 120 relaxations in a learned potential. The search had no starts from the learned potential PET-MAD. In 3,051 other cases its starts gave a neutral form over 0.1 eV (4% of a typical gap) below the other first starts' in 1.0%, and such a form of another defect in 2.4%. That test covered only neutral states. r²SCAN+rVV10 relaxed the lowest few at each charge in the main cell of 162 sites at Γ, and HSE06, which has no dispersion here, relaxed the lowest few of those, and each charge's shape at the next. r²SCAN+rVV10 also tried HSE06's lowest. rev-vdW-DF2 relaxed only r²SCAN+rVV10's lowest, or failing that HSE06's. Each of these three functionals has its own lattice, which is held. Forces were brought under 0.025 eV/Å. The charges from −2 to +2 were tried. The screened hybrid is a single point on HSE06's structure. It is r²SCAN with a share of exact exchange that follows the sheet's calculated screening, from 18% at short range to 100% at long range. Spin–orbit coupling is only in the values that name it, which are single points with any moment along the normal. Each listed charge's lowest state in the main cell was tested by our DFT code's search for lower electronic states. A charged cell is corrected to a lone defect by our own form of the dielectric-slab correction (after Komsa and others, Phys. Rev. X 4, 031044), with r²SCAN+rVV10's static polarisabilities and the far atoms' potentials.", "lab_check_and_known_error": "This kind missed its lab check for levels, sites and ionisation energies, and passed it for the type of doping. The levels were measured by tunnelling in Mo and W dichalcogenides on substrates, while these sheets are free, and are themselves uncertain by 0.1 to 0.35 eV. With spin–orbit shifts added, HSE06's one-electron levels missed 21 measured depths by 0.30 eV on average (14% of the gap, against a mark of 10%), mostly by being shallower, and ordered 87% of clearly different pairs rightly. Its charge transition levels missed 12 by 0.29 eV (15%), the screened hybrid's by 0.27 (14%), and both ordered only 55% rightly. HSE06 had the measured type of doping in 24 of 26 cases, and the site, shape or spin in 10 of 14, some of them measured on thicker crystals, and two hosts' ionisation energies missed by 3% on average. Before doubtful measurements were set aside those were 25 of 29, 10 of 15 and, for three hosts, 6%. No formation energy was checked against a measurement. In r²SCAN+rVV10, and mostly in Mo and W dichalcogenides, a cell about twice as large moved formation energies and levels by 0.02 eV on average (under 1% of the mean energy or gap), though a shallow carrier's can move by 0.2. In that functional VASP repeated 49 formation energies to 0.02 eV on average (0.7% of their mean size), and 99 levels to under 0.01 eV (0.3% of the gap). In 59 cases from across this kind, a search with three times the starts found an HSE06 state that was over 0.1 eV lower (4% of a typical gap) at 10 of 195 charges, by up to 0.85 eV, though at none in a Mo or W dichalcogenide.", "definitions": "A defect counts as named while its guests stay near their sites and no other atom leaves its own by most of a bond. Other defects of the same atoms, such as swaps, weren't searched in full. Charge transition levels are thermodynamic, between the lowest shapes and spins found at each charge, and include the weakly screened energy of charging a sheet in vacuum. Of the band gaps, only the screened hybrid's and G₀W₀'s have that energy too, so a level just beyond another method's edge (a negative depth) can be inside a free sheet's gap. The screened hybrid's depths can be a few tenths of an eV too large, as its gap is mostly wider than G₀W₀'s and lacks spin–orbit coupling. A substrate or a dielectric would narrow the gap, and make donors and acceptors shallower. A carrier spreads over the cell if its mean weight on the outer half of the atoms is over 60% of that on all. A charge that is only such a carrier isn't counted, and a method that doesn't hold a charge has no value for its levels. A defect that is positive at mid-gap acts as a donor, and one that is negative as an acceptor, while a neutral one may still be a deep trap. There two charges are given where a level lies within 0.1 eV, and a neutral defect's spread carrier counts as given up. The screening length is 2π times the in-plane polarisability. One-electron levels are Kohn–Sham eigenvalues above that method's valence band, aligned by the far atoms with no charge correction. They're among the ten bands on either side of the last filled one, less those that spread over the cell. Without spin or spin–orbit coupling each holds two electrons. HSE06's solid reservoirs have r²SCAN+rVV10's cells, which are scaled to its own minimum unless they hold layers, chains or molecules. In a limit that is rich in one of the host's elements, the monolayer sets the other's, and no further compound is considered. A method in which the monolayer is unstable against its elements has no such limits. Heights count from the bent sheet, and nearest atoms are in Å from the defect's middle, with z along the normal. Moments are Hirshfeld's. A small v is a vacancy.", "notes": ["The bottom of this sheet's conduction band is a weakly bound state near the vacuum level, so depths from it are less sure.", "Se_N–v_N(+2) bends or strains the whole cell, so its energy depends on the cell's size.", "Se_N–v_N(+1) bends or strains the whole cell, so its energy depends on the cell's size.", "Se_N–v_N(-1) bends or strains the whole cell, so its energy depends on the cell's size.", "In HSE06 the level to the charge -2 lies well inside the conduction band, and isn't listed."], "host_values": {"lattice_constants_Å": {"HSE06": [2.495], "r²SCAN+rVV10": [2.499], "rev-vdW-DF2": [2.509]}, "bonds_in_HSE06_Å": {"B–N": [1.44]}, "band_gap_eV": {"HSE06": 5.67, "screened hybrid": 7.72, "r²SCAN+rVV10": 5.21, "rev-vdW-DF2": 4.36, "r²SCAN+rVV10 with spin–orbit coupling": 5.21, "G₀W₀ from r²SCAN, on HSE06's structure": 7.34}, "valence_band_from_the_vacuum_eV": {"HSE06": -6.57, "screened hybrid": -7.85, "r²SCAN+rVV10": -6.04, "rev-vdW-DF2": -5.97, "r²SCAN+rVV10 with spin–orbit coupling": -6.04}, "static_screening_length_in_r²SCAN+rVV10_Å": 8.6, "formation_energy_eV_per_formula_unit": {"HSE06": -2.67, "r²SCAN+rVV10": -2.69, "rev-vdW-DF2": -2.55}}, "formation_energy_when_neutral_eV": {"caution": "Some of these results are doubtful; see the notes after them.", "from solid Se (P3_121) and N₂ gas": {"HSE06": 10.55, "r²SCAN+rVV10": 10.81, "rev-vdW-DF2": 10.4}, "on the two limits": "They are lower bounds, since a guest's own compounds with the host's elements may form first, which can raise them by several eV.", "B-rich, with Se from solid Se (P3_121)": {"HSE06": 5.21, "r²SCAN+rVV10": 5.43, "rev-vdW-DF2": 5.3}, "N-rich, with Se from solid Se (P3_121)": {"HSE06": 10.55, "r²SCAN+rVV10": 10.81, "rev-vdW-DF2": 10.4}, "notes_on_the_results": {"caution": ["The defect bends or strains the whole cell, so its energies depend on the cell's size, and a substrate would change them."]}}, "energy_to_part_it_into_its_two_neutral_defects_eV": {"HSE06": 3.11, "r²SCAN+rVV10": 2.89, "rev-vdW-DF2": 2.88}, "charge_with_the_Fermi_level_at_mid_gap": {"HSE06": "0", "screened hybrid": "0", "r²SCAN+rVV10": "0", "rev-vdW-DF2": "0"}, "charges_stable_within_the_gap": {"HSE06": [1, 0, -1], "screened hybrid": [2, 1, 0, -1]}, "charge_transition_levels": [{"transition": "(+2/+1)", "from_the_vacuum_eV": {"HSE06": -7.23, "screened hybrid": -7.35, "r²SCAN+rVV10": -7.22, "rev-vdW-DF2": -7.25, "r²SCAN+rVV10 with spin–orbit coupling": -7.22}, "above_the_valence_band_eV": {"HSE06": -0.67, "screened hybrid": 0.5, "r²SCAN+rVV10": -1.18, "rev-vdW-DF2": -1.28, "r²SCAN+rVV10 with spin–orbit coupling": -1.18}, "below_the_conduction_band_eV": {"HSE06": 6.33, "screened hybrid": 7.22, "r²SCAN+rVV10": 6.38, "rev-vdW-DF2": 5.64, "r²SCAN+rVV10 with spin–orbit coupling": 6.38}}, {"transition": "(+1/0)", "from_the_vacuum_eV": {"HSE06": -5.18, "screened hybrid": -5.15, "r²SCAN+rVV10": -5.07, "rev-vdW-DF2": -5.35, "r²SCAN+rVV10 with spin–orbit coupling": -5.07}, "above_the_valence_band_eV": {"HSE06": 1.39, "screened hybrid": 2.7, "r²SCAN+rVV10": 0.97, "rev-vdW-DF2": 0.63, "r²SCAN+rVV10 with spin–orbit coupling": 0.97}, "below_the_conduction_band_eV": {"HSE06": 4.28, "screened hybrid": 5.02, "r²SCAN+rVV10": 4.23, "rev-vdW-DF2": 3.74, "r²SCAN+rVV10 with spin–orbit coupling": 4.23}}, {"transition": "(0/-1)", "from_the_vacuum_eV": {"HSE06": -1.82, "screened hybrid": -1.95, "r²SCAN+rVV10": -1.92, "rev-vdW-DF2": -2.08, "r²SCAN+rVV10 with spin–orbit coupling": -1.93}, "above_the_valence_band_eV": {"HSE06": 4.74, "screened hybrid": 5.89, "r²SCAN+rVV10": 4.12, "rev-vdW-DF2": 3.89, "r²SCAN+rVV10 with spin–orbit coupling": 4.12}, "below_the_conduction_band_eV": {"HSE06": 0.92, "screened hybrid": 1.83, "r²SCAN+rVV10": 1.09, "rev-vdW-DF2": 0.47, "r²SCAN+rVV10 with spin–orbit coupling": 1.09}}], "agreement_of_the_methods": "HSE06, r²SCAN+rVV10 and rev-vdW-DF2 agree on the sign of the formation energy from the elements, and span 0.41 eV, or 4% of the largest. HSE06, screened hybrid, r²SCAN+rVV10 and rev-vdW-DF2 agree on its charge at mid-gap. From the vacuum, the 4 functionals' (+2/+1) levels span 0.13 eV, or 2% of HSE06's gap. From the vacuum, the 4 functionals' (+1/0) levels span 0.28 eV, or 5% of HSE06's gap. From the vacuum, the 4 functionals' (0/-1) levels span 0.26 eV, or 5% of HSE06's gap.", "states": [{"charge": 2, "method": "HSE06", "net_spin_μB": 0, "structure": "One Se lies 1.25 Å along the normal and 0.22 Å sideways from a site of N, with 3 B at 1.97 and 2.04 (×2) Å. A site of N is empty, and around it B–B is 2.05, 2.62 and 2.72 Å, against 2.50 Å in the perfect sheet. The two sites are 2.49 Å apart. The sheet bends by 0.7 Å across the cell.", "Bader_charges_e": ["Se -0.80"], "one_electron_levels_in_the_gap_eV": {"HSE06": ["1.99: empty, 78% on B, 19% on N", "3.15: empty, 77% on B, 18% on N, 5% on Se", "3.57: empty, 73% on B, 19% on N, 8% on Se", "4.28: empty, 67% on B, 17% on Se, 16% on N", "4.80: empty, 68% on B, 18% on N, 14% on Se", "4.99: empty, 67% on B, 23% on N, 10% on Se", "5.18: empty, 68% on B, 22% on N, 10% on Se", "5.23: empty, 60% on B, 31% on N, 9% on Se", "5.51: empty, 69% on B, 28% on N"], "r²SCAN+rVV10 with spin–orbit coupling": ["1.22 (×2): empty", "2.43 (×2): empty", "2.86 (×2): empty", "3.48 (×2): empty", "4.05 (×2): empty", "4.27 (×2): empty", "4.42 (×2): empty", "4.62 (×2): empty", "4.82 (×2): empty", "4.96 (×2): empty"]}, "charge_correction_eV": 3.54, "nearest_atoms": ["Se 0.34 -0.60 1.79", "B -1.12 0.28 0.67", "B -2.09 2.04 0.31", "B 0.63 2.20 0.32", "B 1.87 0.04 0.73", "B 0.43 -2.39 0.81", "N -2.02 3.47 0.29", "N -2.07 -0.70 0.33", "N 0.45 3.54 0.23", "N -3.32 1.38 0.11", "N 1.73 1.39 0.32", "N -0.82 -2.94 0.49", "N 2.99 -0.76 0.52", "N 1.70 -2.95 0.65", "B -0.82 4.26 0.25", "B -2.05 -2.20 0.35", "B -3.36 -0.05 0.10", "B 2.97 -2.23 0.56"]}, {"charge": 1, "method": "HSE06", "net_spin_μB": 1, "structure": "One Se lies 1.30 Å along the normal and 0.30 Å sideways from a site of N, with 3 B at 1.97, 2.04 and 2.08 Å. A site of N is empty, and around it B–B is 1.85, 2.28 and 2.62 Å, against 2.50 Å in the perfect sheet. The two sites are 2.50 Å apart. Of the host's atoms, these have drawn together: B–B from 2.50 to 1.85 Å. The sheet bends by 0.6 Å across the cell.", "largest_moments_μB": ["B 0.28", "B 0.27", "B 0.14"], "Bader_charges_e": ["Se -0.81"], "one_electron_levels_in_the_gap_eV": {"HSE06": ["0.74: up, filled, 71% on B, 24% on N", "4.18: up, empty, 72% on B, 18% on N, 10% on Se", "4.37: up, empty, 74% on B, 18% on N, 9% on Se", "5.11: up, empty, 71% on B, 21% on N, 8% on Se", "5.49: up, empty, 62% on B, 24% on N, 14% on Se", "5.64: up, empty, 65% on B, 26% on N, 8% on Se", "2.78: down, empty, 80% on B, 16% on N", "4.30: down, empty, 71% on B, 18% on N, 11% on Se", "4.53: down, empty, 72% on B, 17% on N, 10% on Se", "5.33: down, empty, 67% on B, 22% on N, 11% on Se", "5.59: down, empty, 58% on B, 30% on N, 11% on Se"], "r²SCAN+rVV10 with spin–orbit coupling": ["0.62: filled", "2.17: empty", "3.42: empty", "3.55: empty", "3.62: empty", "3.80: empty", "4.29: empty", "4.61: empty", "4.75: empty", "4.88 (×2): empty", "5.02 (×2): empty", "5.11 (×2): empty", "5.19 (×2): empty"]}, "charge_correction_eV": 0.87, "nearest_atoms": ["Se 0.33 -0.54 1.66", "B -1.09 0.44 0.49", "B 0.49 2.01 0.01", "B -2.10 1.98 0.37", "B 0.43 -2.35 0.72", "B 1.88 0.02 0.58", "N -2.02 -0.66 0.11", "N 0.43 3.42 0.00", "N -2.03 3.42 0.34", "N -0.79 -2.92 0.35", "N 1.74 1.34 0.08", "N 1.71 -2.95 0.61", "N -3.35 1.36 0.06", "N 3.01 -0.79 0.45", "B -2.02 -2.14 0.15", "B -0.81 4.17 0.17", "B -3.34 -0.06 -0.03", "B 2.98 -2.24 0.52"]}, {"charge": 0, "method": "HSE06", "net_spin_μB": 0, "structure": "One B lies 0.15 Å along the normal and 0.69 Å sideways from a site of N, with 1 N at 1.67 Å, 2 B at 1.74 and 1.87 Å and 1 Se at 2.19 Å. One Se lies 1.34 Å along the normal and 0.33 Å sideways from a site of N, with 3 B at 1.97, 2.04 and 2.19 Å. A site of B is empty. The sheet bends by 0.6 Å across the cell.", "Bader_charges_e": ["B +0.66", "Se -0.77"], "one_electron_levels_in_the_gap_eV": {"HSE06": ["1.51: filled, 74% on B, 20% on N, 6% on Se", "4.93: empty, 71% on B, 18% on N, 10% on Se", "5.21: empty, 71% on B, 17% on N, 12% on Se"], "r²SCAN+rVV10 with spin–orbit coupling": ["1.45 (×2): filled", "4.11 (×2): empty", "4.43 (×2): empty", "5.15 (×2): empty"]}, "nearest_atoms": ["B -0.61 0.56 0.34", "Se 0.67 -0.64 1.65", "N -1.63 -0.72 -0.03", "B 0.77 1.74 -0.09", "B -1.77 1.84 0.57", "B 0.79 -2.42 0.68", "B 2.24 -0.10 0.60", "B -1.63 -2.18 0.02", "N 0.76 3.23 -0.08", "N -0.42 -3.01 0.24", "B -2.95 -0.16 0.05", "N -1.70 3.30 0.48", "N 2.12 1.19 0.06", "N -3.03 1.24 0.30", "N 2.07 -3.06 0.60", "N 3.39 -0.92 0.48", "B -0.46 3.99 0.18", "B 3.34 -2.36 0.53"], "next_states_found": [{"higher_by_eV": {"HSE06": 0.38}, "net_spin_μB": 0, "structure": "One B lies 0.53 Å along the normal and 0.88 Å sideways from a site of B, with 1 N at 1.46 Å, 1 B at 1.73 Å and 1 Se at 1.93 Å. One Se lies 1.97 Å along the normal and 0.66 Å sideways from a site of N, with 2 B at 1.93 and 2.04 Å. From it, that site's other neighbours are 1 B at 3.08 Å. A site of N is empty, and around it B–B is 2.00 Å, against 2.50 Å in the perfect sheet. The sheet bends by 0.7 Å across the cell."}]}, {"charge": -1, "method": "HSE06", "net_spin_μB": 1, "structure": "One B lies 0.05 Å along the normal and 0.53 Å sideways from a site of N, with 2 B at 1.63 and 1.72 Å and 1 N at 1.71 Å. One Se lies 1.59 Å along the normal and 0.05 Å sideways from a site of N, with 2 B at 1.96 Å. A site of B is empty. The sheet bends by 0.9 Å across the cell.", "largest_moments_μB": ["B 0.39", "B 0.18", "B 0.14"], "Bader_charges_e": ["B +0.56", "Se -0.81"], "one_electron_levels_in_the_gap_eV": {"HSE06": ["0.05: up, filled, 76% on N, 18% on B, 6% on Se", "0.13: up, filled, 84% on N, 15% on B", "0.45: up, filled, 76% on N, 16% on B, 8% on Se", "1.03: up, filled, 39% on Se, 32% on N, 29% on B", "2.07: up, filled, 70% on B, 17% on Se, 13% on N", "3.66: up, filled, 81% on B, 16% on N", "0.10: down, filled, 78% on N, 17% on B, 5% on Se", "0.15: down, filled, 83% on N, 16% on B", "0.50: down, filled, 76% on N, 16% on B, 8% on Se", "1.09: down, filled, 44% on Se, 30% on N, 26% on B", "2.26: down, filled, 74% on B, 14% on Se, 12% on N", "5.36: down, empty, 83% on B, 15% on N"], "r²SCAN+rVV10 with spin–orbit coupling": ["0.08: filled", "0.13 (×2): filled", "0.16: filled", "0.46: filled", "0.50: filled", "1.02: filled", "1.06: filled", "2.06: filled", "2.25: filled", "3.27: filled", "4.57: empty", "5.07: empty", "5.11: empty"]}, "charge_correction_eV": 0.95, "nearest_atoms": ["B -0.77 1.09 0.07", "Se 0.67 -0.63 2.21", "N -1.72 -0.34 0.06", "B 0.64 2.02 0.34", "B -1.92 2.23 -0.17", "B 0.70 -2.14 0.95", "B 2.10 0.17 1.11", "B -1.72 -1.80 0.21", "N 0.64 3.56 0.16", "N -0.53 -2.67 0.45", "B -3.06 0.19 -0.12", "N -1.86 3.69 -0.16", "N -3.20 1.61 -0.28", "N 1.99 1.53 0.72", "N 1.97 -2.77 0.63", "N 3.26 -0.61 0.77", "B -0.58 4.33 -0.01"], "next_states_found": [{"higher_by_eV": {"HSE06": 0.22}, "net_spin_μB": 1, "structure": "One B lies 0.48 Å along the normal and 0.75 Å sideways from a site of N, with 1 N at 1.58 Å, 2 B at 1.68 and 1.94 Å and 1 Se at 1.97 Å. One Se lies 2.14 Å along the normal and 0.68 Å sideways from a site of N, with 2 B at 1.97 and 2.13 Å. A site of B is empty. A site of N is empty, and around it B–B is 1.97 Å, against 2.50 Å in the perfect sheet. The sheet bends by 0.5 Å across the cell."}]}], "lowest_neutral_shapes_of_the_search": [{"method": "r²SCAN+rVV10, roughly, in the small cell", "above_the_lowest_eV": 0.0, "net_spin_μB": 0, "structure": "One B lies 0.17 Å along the normal and 0.69 Å sideways from a site of N, with 1 N at 1.71 Å, 2 B at 1.74 and 1.89 Å and 1 Se at 2.18 Å. One Se lies 1.32 Å along the normal and 0.31 Å sideways from a site of N, with 3 B at 1.97, 2.05 and 2.18 Å. A site of B is empty. The sheet bends by 0.5 Å across the cell."}, {"method": "r²SCAN+rVV10, roughly, in the small cell", "above_the_lowest_eV": 0.45, "net_spin_μB": 0, "structure": "One B lies 0.50 Å along the normal and 0.85 Å sideways from a site of B, with 1 N at 1.47 Å, 1 B at 1.73 Å and 1 Se at 1.94 Å. One Se lies 1.97 Å along the normal and 0.68 Å sideways from a site of N, with 2 B at 1.94 and 2.05 Å. From it, that site's other neighbours are 1 B at 3.05 Å. A site of N is empty, and around it B–B is 2.05 Å, against 2.50 Å in the perfect sheet. The sheet bends by 0.5 Å across the cell."}, {"method": "r²SCAN+rVV10, roughly, in the small cell", "above_the_lowest_eV": 1.24, "net_spin_μB": 0, "structure": "One B lies 1.35 Å along the normal and 0.49 Å sideways from a site of B, with 1 N at 1.38 Å and 1 Se at 1.76 Å. One Se lies 2.89 Å from the sheet's middle plane, leaning from its nearest atom, with 1 B at 1.76 Å. A site of N is empty, and around it B–B is 2.06 Å, against 2.50 Å in the perfect sheet. A site of N is empty, and around it B–B is 2.06 Å, against 2.50 Å in the perfect sheet. The sheet bends by 0.2 Å across the cell."}, {"method": "r²SCAN+rVV10, roughly, in the small cell", "above_the_lowest_eV": 1.39, "net_spin_μB": 0, "structure": "One Se lies 1.95 Å along the normal and 0.23 Å sideways from a site of N, with 2 B at 2.03 and 2.07 Å. From it, that site's other neighbours are 1 B at 2.67 Å. A site of N is empty, and around it B–B is 2.10, 2.71 and 3.00 Å, against 2.50 Å in the perfect sheet. The two sites are 2.50 Å apart. Of the host's atoms, these have drawn together: B–B from 2.50 to 1.88 Å. The sheet bends by 0.4 Å across the cell."}], "run_times": ["r²SCAN+rVV10 single point in our DFT code (50 atoms): 9 s on 4 vCPUs (AMD EPYC).", "r²SCAN+rVV10 rough relaxations of the search, up to eight in turn, in our DFT code, 18 runs (49 atoms): 54 to 1,704 s each on 4 vCPUs (AMD EPYC 9755).", "relaxations with a learned potential, and not DFT (49 atoms): 3 s on one shared H100.", "r²SCAN+rVV10 single point in our DFT code, 7 runs (161 to 162 atoms): 28 to 121 s each on 16 vCPUs (AMD EPYC, AMD EPYC 9755, Intel Xeon 6975P-C).", "r²SCAN+rVV10 relaxation in our DFT code, 8 runs (161 atoms): 135 to 2,643 s each on 16 vCPUs (AMD EPYC 9755, Intel Xeon Platinum 8488C).", "HSE06 single point in our DFT code (162 atoms): 16 s on one H200.", "HSE06 relaxation in our DFT code, 16 runs (161 atoms): 13 to 84 s each on one H100.", "HSE06 search for a lower electronic state in our DFT code, 5 runs (161 atoms): 27 to 39 s each on one H100.", "r²SCAN+rVV10 search for a lower electronic state in our DFT code, 5 runs (161 atoms): 177 to 241 s each on 16 vCPUs (AMD EPYC 9755, Intel Xeon 6975P-C).", "screened hybrid single point in our DFT code (162 atoms): 33 s on one H200.", "screened hybrid single point with a search for a lower electronic state in our DFT code, 5 runs (161 atoms): 39 to 89 s each on one H100.", "rev-vdW-DF2 single point in our DFT code (162 atoms): 27 s on 16 vCPUs (AMD EPYC).", "rev-vdW-DF2 relaxation with a search for a lower electronic state in our DFT code, 5 runs (161 atoms): 143 to 714 s each on 16 vCPUs (AMD EPYC 9755, Intel Xeon 6975P-C).", "r²SCAN+rVV10 spin–orbit single point in our DFT code (162 atoms): 14 s on one H200.", "r²SCAN+rVV10 spin–orbit single point with a search for a lower electronic state in our DFT code, 5 runs (161 atoms): 11 to 29 s each on one H100."]}